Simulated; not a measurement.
{"formula": "Nb2O2(Se2O5)(SeO3)2", "space_group": "Pc", "property": "point defect", "of": {"defect": "Mo on Nb's site", "site": ["Nb", "2a", 0, 0.0043, 0]}, "method": {"name": "HSE06 supercell at one k-point, with the atoms held where r²SCAN left them after a search in PBEsol, and corrected for its size", "program": "VASP 6.6.1, with our DFT code for the band gap and the permittivities, and pydefect 0.10.1 for the correction"}, "notes": ["VASP then ran HSE06 on four of the defect's structures and on the perfect cell, with the atoms held. Those are the states that were stable in r²SCAN or might become so, with any other spin that lay lowest in PBEsol but that neither of the two could hold, and the hybrid hasn't tested any other charge. The valence-band top is the perfect cell's highest level, moved by r²SCAN's step from its k-point to the true top, and the gap of 3.7 eV is HSE06's by our DFT code.", "Where Mo has a partly filled d or f shell, its levels are less sure, since its structures and spins come from semilocal functionals, and a hybrid too can misplace such a shell.", "Each charge's spin was chosen at a k-point that splits degenerate levels, and in PBEsol unless another came close there, so a higher one may be the true one. Only the nearest neighbours are listed, so longer bonds may be left out.", "The remaining notes are on the crystal's structure and ground state.", "The gap in r²SCAN is typically 20 to 30% too narrow, by our tests."], "caution": "Some of these results are doubtful; see the notes after them.", "structure": {"cell": {"a": 11.461, "b": 6.724, "c": 7.59, "beta": 108.95}, "sites": [["Nb", "2a", 0, 0.0043, 0], ["Nb", "2a", 0.3496, 0.4932, 0.8893], ["Se", "2a", 0.0126, 0.4442, 0.7393], ["Se", "2a", 0.336, 0.0567, 0.1524], ["Se", "2a", 0.6613, 0.4824, 0.4333], ["Se", "2a", 0.6739, 0.0709, 0.7794], ["O", "2a", 0.0034, 0.0781, 0.2282], ["O", "2a", 0.011, 0.2871, 0.5592], ["O", "2a", 0.168, 0.4784, 0.8323], ["O", "2a", 0.1828, 0.0144, 0.0538], ["O", "2a", 0.3327, 0.2156, 0.3279], ["O", "2a", 0.3552, 0.4212, 0.6647], ["O", "2a", 0.3595, 0.2133, 0.9899], ["O", "2a", 0.5305, 0.4727, 0.5034], ["O", "2a", 0.5879, 0.0995, 0.3288], ["O", "2a", 0.6775, 0.246, 0.964], ["O", "2a", 0.7669, 0.4157, 0.626], ["O", "2a", 0.8205, 0.0212, 0.3891], ["O", "2a", 0.9921, 0.287, 0.9028]], "relaxed_in": "r²SCAN", "starting_structure": "a calculated one from the Materials Project"}, "values": {"host_band_gap_eV": 3.71, "stable_charges": [1, 0, -1, -2], "transition_levels": [{"charges": "+1/0", "above_valence_band_eV": 1.78, "below_conduction_band_eV": 1.93}, {"charges": "0/-1", "above_valence_band_eV": 2.9, "below_conduction_band_eV": 0.81}, {"charges": "-1/-2", "above_valence_band_eV": 3.08, "below_conduction_band_eV": 0.63}]}, "ground_state": {"method": "r²SCAN", "program": "our DFT code", "energy_above_hull_meV_per_atom": 0, "magnetic_order": "none"}, "notes_on_the_results": {"notes": ["Charges from +1 to −3 were calculated, in a supercell of 76 atoms whose images lie 10.1 Å apart. There, at one mean-value k-point, away from Γ, VASP relaxed 26 defect structures with PBEsol, and then, with r²SCAN, the best at each charge that the defect held. A relaxation stops, often at its first step in the second functional, once it is predicted to gain under 4 meV more in the first or 8 meV in the second, and that gain is counted. One that runs out of steps may have up to 50 meV left. The size correction (after Kumagai and Oba) uses a static permittivity of 12.0 to 19.3 by axis. Of two sites it is on the one that is lowest at a charge of +1, by 0.06 eV in PBEsol. Its other charges were started only there, and on another site its levels may differ.", "As the Fermi level rises through the gap, the defect's charge goes from +1 to 0, then −1, then −2. (+1/0) lies 1.78 eV above the valence-band top and 1.93 eV below the conduction-band bottom. (0/−1) lies 2.90 eV above the valence-band top and 0.81 eV below the conduction-band bottom. (−1/−2) lies 3.08 eV above the valence-band top and 0.63 eV below the conduction-band bottom.", "Counting from the valence-band top, the study from r²SCAN's energies, in the same gap, has (+1/0) at 2.06 eV; (0/−1) at 2.87 eV; (−1/−2) at 3.06 eV.", "At a charge of +1, it has 6 O at 1.73 to 2.04 Å, where Nb had 6 O at 1.79 to 2.15 Å. At a charge of 0, with one unpaired electron and 81% of the atoms' spin on one Mo, it has 6 O at 1.73 to 2.06 Å, where Nb had 6 O at 1.79 to 2.15 Å. At a charge of −1, with two unpaired electrons and 81% of the atoms' spin on one Mo, it has 6 O at 1.84 to 2.09 Å, where Nb had 6 O at 1.79 to 2.15 Å. At a charge of −2, with three unpaired electrons and 75% of the atoms' spin on one Mo, it has 6 O at 1.98 to 2.10 Å, where Nb had 6 O at 1.79 to 2.15 Å.", "At a charge of −2, HSE06 leaves a force of 1.4 eV/Å, net of any in the perfect cell, on an atom, so that state might gain up to some tenths of an eV by relaxing.", "The charge −1 is stable by only 0.09 eV, which is within this method's error, so it may not be stable at all. In such a compound of Nb, HSE06's gap may be too wide as well as too narrow, and the levels' depths err with it."], "on_the_method": {"known_error": "Twenty donors' levels were 0.13 eV from measured ones on average, but the eight deeper than 0.1 eV were 0.3 off and the worst 1.2."}}, "run_times": {"this_property": ["Our DFT code, r²SCAN single point (38 atoms, 18 k-points): 18 s on 4 vCPUs (AMD EPYC).", "Our DFT code, HSE06 single point with band energies (38 atoms, 18 k-points, bands at 1 k-point): 8.9 min on 16 vCPUs (Intel Xeon).", "Our DFT code, r²SCAN single point with band energies (38 atoms, 36 k-points, bands at 4 k-points): 10 s on 16 vCPUs (AMD EPYC).", "Our DFT code, r²SCAN DFPT Γ-point phonons, permittivity and Born charges with their ground state (38 atoms, 24 k-points, further k-points of its own for the field's response): 11 s on one H100 GPU.", "pydefect, finite-size charge corrections, 33 runs: 1 to 4 s each on 4 vCPUs, summing to 81 s.", "Its runs, timed or not, include those on the perfect crystal, and the semilocal search for the defect's structures."]}}